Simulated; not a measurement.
{"formula": "AuGaCr4S8", "space_group": "F-43m", "property": "dielectric response", "method": {"name": "r²SCAN finite displacements for the vibrations and the Born charges, by forces and Berry phases, and PBEsol+U (U = 2.8 eV on Cr) perturbation theory for the electronic permittivity, at 0 K, in its magnetic order and averaged over that order's domains", "program": "dft", "known_error": "In our tests on magnetic insulators, nearly all with a U, PBEsol's electronic permittivity on its own structures was typically 17% above the measured one (17 crystals, whose mean errors ran from 5 to 40%), and in CrN, where it stood in as it does here, both permittivities were about 35% above those of one measured film."}, "notes": ["The indices and the reflectance, at normal incidence, hold well below the gap and above the vibrations, and the polarisability is by Clausius and Mossotti's relation.", "Tensors have x along a and y in the plane of a and b, and a Born tensor is that of the atom at its site's listed position, with a row for each direction of the field. An element's sites are numbered in the structure's order.", "The listed frequencies are harmonic, at Γ and transverse, with each degenerate set given once. Stability away from Γ wasn't calculated.", "The static permittivity is for a cell that keeps its shape, so it leaves out any part from a piezoelectric strain.", "The values leave out spin–orbit coupling.", "The remaining notes are on the crystal's structure and ground state.", "r²SCAN can choose the wrong magnetic order, or give one to a crystal that really has none."], "caution": "Some of these results are doubtful; see the notes after them.", "values": {"static_permittivity": 14.1, "electronic_permittivity": 11.7, "ionic_permittivity": 2.42, "refractive_index": 3.42, "principal_refractive_indices": [3.416, 3.416, 3.416], "birefringence": 0.0, "reflectance_below_the_gap": 0.299, "electronic_polarisability_Å3_per_formula_unit": 47.6, "static_permittivity_tensor": [[14.1, 0, 0], [0, 14.1, 0], [0, 0, 14.1]], "electronic_permittivity_tensor": [[11.7, 0, 0], [0, 11.7, 0], [0, 0, 11.7]], "born_charges_e": [{"site": "Au", "mean": 0.82}, {"site": "Ga", "mean": 3.12}, {"site": "Cr", "mean": 2.16, "tensor": [[2.16, 0.49, 0.49], [0.49, 2.16, 0.49], [0.49, 0.49, 2.16]]}, {"site": "S1", "mean": -1.97, "tensor": [[-1.97, -0.21, -0.21], [-0.21, -1.97, -0.21], [-0.21, -0.21, -1.97]]}, {"site": "S2", "mean": -1.18, "tensor": [[-1.18, 0.21, 0.21], [0.21, -1.18, 0.21], [0.21, 0.21, -1.18]]}], "infrared_active_frequencies_cm-1": [65, 136, 233, 288, 327, 348, 380], "permittivity_that_each_adds": [0.16, 0.1, 0.0, 0.73, 0.17, 1.2, 0.06], "other_optical_frequencies_cm-1": [136, 199, 235, 250, 291, 313, 315, 365, 409], "highest_polar_longitudinal_frequency_cm-1": 382}, "structure": {"cell": {"a": 10.072}, "sites": [["Au", "4a", 0, 0, 0], ["Ga", "4c", 0.25, 0.25, 0.25], ["Cr", "16e", 0.6279, 0.6279, 0.6279], ["S", "16e", 0.3829, 0.3829, 0.3829], ["S", "16e", 0.8615, 0.8615, 0.8615]], "relaxed_in": "r²SCAN", "starting_structure": "a guess, made by putting other elements into another crystal's structure, and relaxing or resizing it with learned potentials"}, "ground_state": {"method": "r²SCAN", "program": "dft", "energy_above_hull_meV_per_atom": 7, "magnetic_order": "antiferromagnetic"}, "notes_on_the_results": {"notes": ["Perturbation theory here doesn't take r²SCAN with spin, so the electronic permittivity is PBEsol+U's, on the same structure. HSE06 gave no electronic permittivity. The response to a field didn't converge with the k-points of our usual mesh, and no finer one was run. So PBEsol stood in for HSE06, with a U of 2.8 eV on Cr. In our tests PBEsol+U's value was 8 to 34% above HSE06's in seven magnets, and 81% in one with a narrow gap, so it doesn't compare well with another crystal's in HSE06.", "Of the 2.42 that the ions add to the mean permittivity, 1.20 comes from the vibration at 348 cm⁻¹ (kinetic energy 72% S and 23% Cr) and 0.73 from that at 288 cm⁻¹ (76% S, 12% Cr and 11% Ga). The lowest vibration that adds 0.1 or more is at 65 cm⁻¹ (69% Au, 15% S and 12% Cr), and adds 0.16. The polar vibrations' mean frequency, weighted by what each adds and taken over inverse squares, is 195 cm⁻¹.", "The lowest optical vibration's kinetic energy is 69% Au, 15% S and 12% Cr, and the highest one's 94% S.", "With so narrow a gap the electronic permittivity can be far off.", "For comparison, the crystal was relaxed again and calculated wholly in PBEsol, with a U of 2.8 eV on Cr. Its volume there is 1.2% smaller. Its gap on the k-mesh is then 0.92 eV. That gives a mean electronic permittivity of 11.75 and a static one of 13.6, with the lowest vibration at 70 cm⁻¹. That relaxation, and any run in PBEsol with phonons or Berry phases, count in this record's times, but not in its values.", "A separate calculation in HSE06, on the structure that is given, and free to go on to a finer k-mesh, gave a mean electronic permittivity of 8.68.", "The remaining notes are on the crystal's structure and ground state.", "In its magnetic order, a distortion strains the crystal by up to 0.3%, which is averaged out in the structure that is given.", "Without a U, the gap in r²SCAN of a compound with moments on an open d shell can be several times too narrow."]}, "run_times": {"this_property": ["r²SCAN finite-difference Γ-point phonons with their ground state (28 atoms, 75 k-points, spin-polarised): 19 min on 16 vCPUs (AMD EPYC).", "r²SCAN single point with Berry-phase polarisation, 17 runs (28 atoms, 144 k-points, spin-polarised): 37 s to 2.3 min each on 16 vCPUs (AMD EPYC), summing to 26 min.", "HSE06 single point (28 atoms, 3×3×3 k-mesh, spin-polarised): 86 s on 16 vCPUs (AMD EPYC).", "HSE06 DFPT permittivity and Born charges with their ground state (28 atoms, 3×3×3 k-mesh, spin-polarised): 58 min on 32 vCPUs (AMD EPYC).", "PBEsol+U single point, 3 runs (28 atoms, spin-polarised): from 29 s (36 k-points) to 81 s (72 k-points) on 4 vCPUs, summing to 2.8 min.", "PBEsol+U single point (28 atoms, 128 k-points, spin-polarised): 22 s on 16 vCPUs (AMD EPYC).", "PBEsol+U single point with band energies, 4 runs (28 atoms, 72 k-points, spin-polarised): from 20 s (bands at 3 k-points) to 48 s (bands at 45 k-points) on 16 vCPUs (AMD EPYC), summing to 2.3 min.", "PBEsol+U DFPT permittivity and Born charges with their ground state (28 atoms, 75 k-points, further k-points of its own for the field's response, spin-polarised): 4.3 min on 16 vCPUs (AMD EPYC).", "PBEsol+U relaxation (28 atoms, 36 k-points, spin-polarised, 5 steps): 27 s on 16 vCPUs (AMD EPYC).", "PBEsol+U DFPT Γ-point phonons, permittivity and Born charges with their ground state (28 atoms, 75 k-points, further k-points of its own for the field's response, spin-polarised): 7.0 min on 16 vCPUs (AMD EPYC).", "Together these used 48 vCPU-hours."]}}